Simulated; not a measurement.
{"material": "amorphous Y₀.₆Al₀.₄O₀.₉₁N₀.₃₉ on Si", "family": "amorphous insulators on silicon, germanium and other cubic channels", "design": {"channel": "Si", "host": "Y", "guest": "Al", "share": 0.4, "nitrogen": 0.3}, "what": "one periodic stack of amorphous Y₀.₆Al₀.₄O₀.₉₁N₀.₃₉ and Si(001), with two interfaces", "formula": "Al21Y32N25O58Si88", "method": "A stack is periodic, with two abrupt interfaces on Si(001), and has no native oxide, interlayer, hydrogen or fixed charge. The insulator has just enough extra anions to take the electrons of the faces' cut bonds. The insulator was melted and quenched between the faces by the learned potential PET-MAD, with every mass set to 25 u, under restraints that keep the channel whole, its back bonds free of anions, the anions apart and the film unpolarised. Then r²SCAN relaxed it for up to about eight steps at one k-point, with the channel's inner planes held, and lined up the two sides by the potentials at their atoms. The insulator's edges are medians over 6 cells of the glass alone, which PET-MAD quenched and r²SCAN relaxed. They are from PBE0 with 1/ε∞ of exact exchange, in one snapshot of PET-MAD's zero-point and 300 K vibrations. The channel's edges are HSE06's at r²SCAN's lattice, with the valence edge raised as spin–orbit coupling raises r²SCAN's. The code is our DFT code, but for the channel's lattice and spin–orbit shift and the glass's ε∞, which are VASP's.", "check_against_measurements": {"summary": "This method failed its check, against internal photoemission from one group on 12 channels and photoemission from seven groups on silicon. Between channels, a change in the insulator's conduction edge over the channel's valence edge was 0.68 eV off (root mean square), where 0.5 was allowed and predicting no change gives 0.70. A change of insulator was 0.69 eV off for electrons, against 0.64, and 0.87 for holes, against 0.92. Without silica, both were about twice as far off as predicting no change. Against internal photoemission, the conduction edges of insulators other than silica lay 0.5 eV too low on silicon, on average, and 0.5 eV too high on germanium. Barriers for holes were 0.7 eV too high on average, and Al₂O₃'s and HfO₂'s on silicon 0.9 to 2.3 eV too high. Nine of the alloy channels weren't compared, SiGe among them. The channel's gap, which the barrier for electrons subtracts, is unchecked, as are the density, the permittivity and the bonds.", "properties": {}}, "caveats": ["The potential feels no long-range field, and it sets where the ions near the interface end up, and so the interface's dipole. Melting eight pairs again in r²SCAN moved their mean barriers by up to 0.7 eV, and the standard errors leave that out.", "A stack has a gap if r²SCAN gives it over 0.3 eV at its one k-point. The others are averaged in, and the mean is unsound if they are the majority.", "By our own rule, a cell is partly crystallised if its cations' strongest Bragg peak is over half a perfect crystal's. Glassy ones have 0.15 to 0.4 of it, and some lie between.", "The hybrid's gaps of these glasses can miss those of real films by about 2 eV either way. Silica's is 9.9 eV against a measured 8.9 (Afanas'ev and Stesmans, 2000)."], "against_photoemission": "This very pair wasn't compared. In the check's Y₂O₃ on Si, the insulator's conduction edge over the channel's valence edge is 0.13 eV below the median of 2 series of measurements (whose values span 0.4 eV), and the barrier for holes is 0.14 eV below the median of 2 series of measurements (whose values span 0.8 eV). Nitrogen moves the valence edge, and this design may miss by another amount.", "this_stack": {"electron_barrier_ev": 1.585, "hole_barrier_ev": 1.592, "r2scan_gap_at_one_k_point_ev": 0.133}, "mean_of_all_stacks": {"electron_barrier_ev": 1.433, "hole_barrier_ev": 1.738, "percent_with_a_gap": 60.0}, "partly_crystallised": false, "strongest_bragg_peak_of_the_cations": 0.197, "mean_atom_of_the_channel_faces": {"bonds_to_insulator_anions": 1.812, "bonds_to_insulator_cations": 0.062, "bonds_along_the_face": 0.125, "share_with_under_four_bonds": 0.062}, "largest_force_left_ev_angstrom": 0.093, "quench_ps": 13.8, "structure_from_learned_potential": {"lattice_angstrom": [[10.88, 0.0, 0.0], [0.0, 10.88, 0.0], [0.0, 0.0, 31.646]], "sites_fractional": [["Si", 0.9694, 0.007, 0.4392], ["Si", 0.2698, 0.2724, 0.4347], ["Si", 0.027, 0.5376, 0.4245], ["Si", 0.2162, 0.7471, 0.4377], ["Si", 0.5383, 0.031, 0.4343], ["Si", 0.7235, 0.2404, 0.4283], ["Si", 0.4749, 0.4808, 0.4257], ["Si", 0.7787, 0.7985, 0.4353], ["Si", 0.1323, 0.3801, 0.3871], ["Si", 0.3745, 0.1232, 0.3913], ["Si", 0.1126, 0.8883, 0.392], ["Si", 0.3644, 0.6373, 0.3893], ["Si", 0.6206, 0.3796, 0.3829], ["Si", 0.8719, 0.1323, 0.387], ["Si", 0.6319, 0.8858, 0.3876], ["Si", 0.8759, 0.6457, 0.3872], ["Si", 0.0027, 0.2545, 0.3449], ["Si", 0.2488, 0.0002, 0.347], ["Si", 0.005, 0.7595, 0.344], ["Si", 0.254, 0.5046, 0.3438], ["Si", 0.4958, 0.2462, 0.3442], ["Si", 0.7537, 0.0043, 0.3432], ["Si", 0.5013, 0.754, 0.3461], ["Si", 0.7541, 0.5073, 0.3445], ["Si", 0.125, 0.125, 0.3008], ["Si", 0.375, 0.375, 0.3008], ["Si", 0.125, 0.625, 0.3008], ["Si", 0.375, 0.875, 0.3008], ["Si", 0.625, 0.125, 0.3008], ["Si", 0.875, 0.375, 0.3008], ["Si", 0.625, 0.625, 0.3008], ["Si", 0.875, 0.875, 0.3008], ["Si", 0.0, 0.0, 0.2578], ["Si", 0.25, 0.25, 0.2578], ["Si", 0.0, 0.5, 0.2578], ["Si", 0.25, 0.75, 0.2578], ["Si", 0.5, 0.0, 0.2578], ["Si", 0.75, 0.25, 0.2578], ["Si", 0.5, 0.5, 0.2578], ["Si", 0.75, 0.75, 0.2578], ["Si", 0.125, 0.375, 0.2149], ["Si", 0.375, 0.125, 0.2149], ["Si", 0.125, 0.875, 0.2149], ["Si", 0.375, 0.625, 0.2149], ["Si", 0.625, 0.375, 0.2149], ["Si", 0.875, 0.125, 0.2149], ["Si", 0.625, 0.875, 0.2149], ["Si", 0.875, 0.625, 0.2149], ["Si", 0.0, 0.25, 0.1719], ["Si", 0.25, 0.0, 0.1719], ["Si", 0.0, 0.75, 0.1719], ["Si", 0.25, 0.5, 0.1719], ["Si", 0.5, 0.25, 0.1719], ["Si", 0.75, 0.0, 0.1719], ["Si", 0.5, 0.75, 0.1719], ["Si", 0.75, 0.5, 0.1719], ["Si", 0.125, 0.125, 0.1289], ["Si", 0.375, 0.375, 0.1289], ["Si", 0.125, 0.625, 0.1289], ["Si", 0.375, 0.875, 0.1289], ["Si", 0.625, 0.125, 0.1289], ["Si", 0.875, 0.375, 0.1289], ["Si", 0.625, 0.625, 0.1289], ["Si", 0.875, 0.875, 0.1289], ["Si", 0.0028, 0.9938, 0.0863], ["Si", 0.2553, 0.2503, 0.0858], ["Si", 0.9965, 0.499, 0.084], ["Si", 0.2506, 0.7503, 0.0844], ["Si", 0.4977, 0.9993, 0.0859], ["Si", 0.7559, 0.2498, 0.0849], ["Si", 0.5003, 0.497, 0.085], ["Si", 0.7526, 0.7484, 0.0845], ["Si", 0.124, 0.3674, 0.0431], ["Si", 0.3838, 0.1307, 0.0413], ["Si", 0.121, 0.8711, 0.0404], ["Si", 0.3742, 0.6209, 0.0421], ["Si", 0.6306, 0.376, 0.0419], ["Si", 0.8856, 0.1205, 0.0433], ["Si", 0.6141, 0.8658, 0.0438], ["Si", 0.8782, 0.6285, 0.0384], ["Si", 0.0614, 0.1947, 0.0003], ["Si", 0.2249, 0.0296, 0.0046], ["Si", 0.0242, 0.727, 0.9895], ["Si", 0.2281, 0.5116, 0.0008], ["Si", 0.5421, 0.2272, 0.9954], ["Si", 0.7369, 0.0013, 0.0062], ["Si", 0.516, 0.7209, 0.9962], ["Si", 0.7331, 0.5175, 0.9968], ["Al", 0.9451, 0.5155, 0.7427], ["Y", 0.6364, 0.1431, 0.6558], ["O", 0.519, 0.9881, 0.9143], ["O", 0.1721, 0.259, 0.5731], ["O", 0.7499, 0.0952, 0.6002], ["Y", 0.837, 0.0139, 0.7475], ["Y", 0.2102, 0.5167, 0.7646], ["Al", 0.1529, 0.922, 0.7052], ["O", 0.1956, 0.3647, 0.8156], ["Al", 0.8628, 0.4443, 0.907], ["Al", 0.541, 0.1463, 0.9043], ["N", 0.5116, 0.2652, 0.9448], ["Y", 0.0932, 0.8214, 0.604], ["Al", 0.2324, 0.3347, 0.526], ["N", 0.4444, 0.7147, 0.5463], ["O", 0.1548, 0.6762, 0.5461], ["N", 0.4909, 0.7698, 0.6595], ["O", 0.9111, 0.24, 0.5466], ["O", 0.6003, 0.3176, 0.8067], ["Y", 0.5277, 0.8755, 0.7207], ["N", 0.7529, 0.5645, 0.6174], ["O", 0.7606, 0.5349, 0.8776], ["Y", 0.6184, 0.4943, 0.7746], ["Y", 0.7672, 0.001, 0.5279], ["Al", 0.896, 0.7885, 0.6925], ["O", 0.2887, 0.2803, 0.6567], ["O", 0.9493, 0.817, 0.8216], ["N", 0.9847, 0.7547, 0.9364], ["Al", 0.0911, 0.6262, 0.9207], ["N", 0.6245, 0.147, 0.4547], ["Y", 0.8261, 0.6603, 0.8286], ["Y", 0.8471, 0.1283, 0.931], ["N", 0.0212, 0.6397, 0.6152], ["Y", 0.8266, 0.7321, 0.5792], ["Y", 0.7788, 0.2222, 0.8281], ["N", 0.115, 0.6362, 0.454], ["O", 0.9249, 0.984, 0.8926], ["O", 0.0297, 0.2212, 0.95], ["O", 0.2761, 0.9064, 0.5621], ["Al", 0.2993, 0.1113, 0.859], ["O", 0.6369, 0.6751, 0.8065], ["Y", 0.3846, 0.2286, 0.5969], ["N", 0.3842, 0.5735, 0.8109], ["O", 0.5398, 0.0723, 0.7166], ["N", 0.0056, 0.8669, 0.7289], ["N", 0.3878, 0.3678, 0.4465], ["Al", 0.3305, 0.6938, 0.6661], ["Al", 0.8561, 0.8564, 0.9207], ["O", 0.7372, 0.7944, 0.8849], ["O", 0.1083, 0.4418, 0.5251], ["Y", 0.483, 0.878, 0.5953], ["O", 0.3081, 0.9308, 0.7275], ["Al", 0.3144, 0.9303, 0.7843], ["O", 0.1275, 0.1205, 0.8512], ["Y", 0.6065, 0.6386, 0.9077], ["O", 0.2057, 0.6721, 0.8852], ["Al", 0.2863, 0.7615, 0.5337], ["O", 0.2938, 0.9563, 0.88], ["O", 0.9216, 0.9299, 0.5621], ["Y", 0.3903, 0.366, 0.8341], ["O", 0.4533, 0.7736, 0.9522], ["O", 0.8173, 0.1417, 0.6962], ["O", 0.4971, 0.9504, 0.4758], ["O", 0.3109, 0.6002, 0.713], ["O", 0.706, 0.7202, 0.4718], ["Y", 0.4855, 0.5345, 0.5787], ["O", 0.0403, 0.6272, 0.7719], ["O", 0.1364, 0.0934, 0.7107], ["O", 0.2075, 0.8219, 0.6624], ["O", 0.8009, 0.4428, 0.9583], ["Al", 0.3471, 0.6211, 0.8679], ["O", 0.2804, 0.9691, 0.9623], ["N", 0.4725, 0.8769, 0.7923], ["O", 0.4652, 0.74, 0.8688], ["Al", 0.3851, 0.3626, 0.9274], ["O", 0.7872, 0.3181, 0.4668], ["Y", 0.5019, 0.7423, 0.4811], ["O", 0.5526, 0.5336, 0.4668], ["Y", 0.1611, 0.5019, 0.5966], ["O", 0.4407, 0.1378, 0.5356], ["Al", 0.3839, 0.9076, 0.9258], ["O", 0.3051, 0.0917, 0.7972], ["Y", 0.665, 0.6502, 0.6731], ["Y", 0.1188, 0.2076, 0.78], ["Al", 0.0471, 0.7894, 0.7782], ["Al", 0.8837, 0.0054, 0.6132], ["O", 0.0179, 0.4931, 0.9008], ["Al", 0.9143, 0.5368, 0.6402], ["Y", 0.7484, 0.361, 0.5932], ["O", 0.654, 0.4277, 0.5375], ["O", 0.9003, 0.6229, 0.5256], ["Y", 0.6107, 0.9375, 0.8527], ["N", 0.2054, 0.2213, 0.4816], ["O", 0.667, 0.8638, 0.5617], ["O", 0.1815, 0.8535, 0.8007], ["O", 0.9269, 0.1532, 0.7865], ["N", 0.8037, 0.9464, 0.9641], ["N", 0.3758, 0.3927, 0.5474], ["N", 0.1314, 0.6141, 0.978], ["Al", 0.4797, 0.7186, 0.8117], ["O", 0.4515, 0.0604, 0.6344], ["O", 0.6914, 0.0522, 0.7979], ["Y", 0.4102, 0.429, 0.6807], ["O", 0.291, 0.4279, 0.9646], ["Y", 0.7612, 0.5229, 0.4871], ["O", 0.8898, 0.6082, 0.6958], ["O", 0.883, 0.2966, 0.8828], ["N", 0.0492, 0.3833, 0.7354], ["O", 0.471, 0.1385, 0.8518], ["Y", 0.1034, 0.2995, 0.8869], ["Y", 0.5104, 0.1473, 0.7804], ["N", 0.3355, 0.5609, 0.6283], ["N", 0.6256, 0.6193, 0.9779], ["Y", 0.3385, 0.1316, 0.6959], ["Y", 0.9947, 0.2398, 0.6834], ["O", 0.0051, 0.112, 0.6232], ["N", 0.854, 0.9154, 0.4593], ["O", 0.8179, 0.5069, 0.7784], ["O", 0.4306, 0.4954, 0.8938], ["N", 0.9601, 0.3719, 0.6267], ["N", 0.291, 0.8133, 0.4781], ["O", 0.3927, 0.2882, 0.7427], ["O", 0.6553, 0.1253, 0.9894], ["O", 0.581, 0.513, 0.7104], ["Y", 0.0945, 0.9139, 0.8655], ["Al", 0.0166, 0.2432, 0.5898], ["Y", 0.5137, 0.3077, 0.5026], ["Y", 0.9883, 0.2783, 0.4864], ["N", 0.5635, 0.3208, 0.6285], ["Y", 0.3102, 0.025, 0.5029], ["O", 0.9551, 0.4719, 0.4642], ["O", 0.6939, 0.1274, 0.8841], ["Al", 0.0551, 0.5919, 0.509], ["N", 0.3034, 0.2679, 0.8888], ["N", 0.8923, 0.8566, 0.6403], ["O", 0.7383, 0.8209, 0.7151]]}, "structure_after_r2scan": {"lattice_angstrom": [[10.88, 0.0, 0.0], [0.0, 10.88, 0.0], [0.0, 0.0, 31.646]], "sites_fractional": [["Si", 0.9701, 0.9956, 0.437], ["Si", 0.267, 0.2641, 0.4352], ["Si", 0.0199, 0.5289, 0.4245], ["Si", 0.2121, 0.7349, 0.4395], ["Si", 0.5296, 0.0223, 0.4318], ["Si", 0.7182, 0.2352, 0.4303], ["Si", 0.4733, 0.4728, 0.4267], ["Si", 0.777, 0.7908, 0.4356], ["Si", 0.1308, 0.3756, 0.3869], ["Si", 0.3712, 0.1199, 0.3891], ["Si", 0.1143, 0.8805, 0.3918], ["Si", 0.3635, 0.6318, 0.3899], ["Si", 0.6221, 0.3766, 0.3831], ["Si", 0.8717, 0.1329, 0.388], ["Si", 0.6305, 0.8798, 0.3866], ["Si", 0.8734, 0.6423, 0.3865], ["Si", 0.0014, 0.2525, 0.3448], ["Si", 0.246, 0.9967, 0.3461], ["Si", 0.0028, 0.7567, 0.3439], ["Si", 0.2522, 0.5018, 0.3442], ["Si", 0.4955, 0.2453, 0.3442], ["Si", 0.7536, 0.003, 0.344], ["Si", 0.4991, 0.7499, 0.346], ["Si", 0.7523, 0.5053, 0.3443], ["Si", 0.125, 0.125, 0.3008], ["Si", 0.375, 0.375, 0.3008], ["Si", 0.125, 0.625, 0.3008], ["Si", 0.375, 0.875, 0.3008], ["Si", 0.625, 0.125, 0.3008], ["Si", 0.875, 0.375, 0.3008], ["Si", 0.625, 0.625, 0.3008], ["Si", 0.875, 0.875, 0.3008], ["Si", 0.0, 0.0, 0.2578], ["Si", 0.25, 0.25, 0.2578], ["Si", 0.0, 0.5, 0.2578], ["Si", 0.25, 0.75, 0.2578], ["Si", 0.5, 0.0, 0.2578], ["Si", 0.75, 0.25, 0.2578], ["Si", 0.5, 0.5, 0.2578], ["Si", 0.75, 0.75, 0.2578], ["Si", 0.125, 0.375, 0.2149], ["Si", 0.375, 0.125, 0.2149], ["Si", 0.125, 0.875, 0.2149], ["Si", 0.375, 0.625, 0.2149], ["Si", 0.625, 0.375, 0.2149], ["Si", 0.875, 0.125, 0.2149], ["Si", 0.625, 0.875, 0.2149], ["Si", 0.875, 0.625, 0.2149], ["Si", 0.0, 0.25, 0.1719], ["Si", 0.25, 0.0, 0.1719], ["Si", 0.0, 0.75, 0.1719], ["Si", 0.25, 0.5, 0.1719], ["Si", 0.5, 0.25, 0.1719], ["Si", 0.75, 0.0, 0.1719], ["Si", 0.5, 0.75, 0.1719], ["Si", 0.75, 0.5, 0.1719], ["Si", 0.125, 0.125, 0.1289], ["Si", 0.375, 0.375, 0.1289], ["Si", 0.125, 0.625, 0.1289], ["Si", 0.375, 0.875, 0.1289], ["Si", 0.625, 0.125, 0.1289], ["Si", 0.875, 0.375, 0.1289], ["Si", 0.625, 0.625, 0.1289], ["Si", 0.875, 0.875, 0.1289], ["Si", 0.0029, 0.9916, 0.0863], ["Si", 0.2559, 0.2503, 0.086], ["Si", 0.9964, 0.4991, 0.0843], ["Si", 0.2506, 0.749, 0.0846], ["Si", 0.4975, 0.9992, 0.0862], ["Si", 0.7564, 0.2487, 0.0851], ["Si", 0.5018, 0.496, 0.0852], ["Si", 0.7528, 0.7477, 0.0845], ["Si", 0.1213, 0.3653, 0.0439], ["Si", 0.3845, 0.1304, 0.0416], ["Si", 0.1216, 0.8693, 0.0405], ["Si", 0.3731, 0.6177, 0.0429], ["Si", 0.6313, 0.374, 0.0421], ["Si", 0.8846, 0.1183, 0.0438], ["Si", 0.6123, 0.8634, 0.0447], ["Si", 0.8788, 0.6283, 0.0384], ["Si", 0.0591, 0.1924, 0.0016], ["Si", 0.2229, 0.0315, 0.0059], ["Si", 0.0259, 0.7242, 0.9892], ["Si", 0.2278, 0.5068, 0.0016], ["Si", 0.5451, 0.2232, 0.9961], ["Si", 0.7367, 0.996, 0.0068], ["Si", 0.5129, 0.72, 0.9971], ["Si", 0.7322, 0.5177, 0.9975], ["Al", 0.9495, 0.5018, 0.744], ["Y", 0.6395, 0.1281, 0.6572], ["O", 0.5176, 0.9833, 0.9167], ["O", 0.167, 0.2484, 0.5731], ["O", 0.7579, 0.0743, 0.6036], ["Y", 0.8395, 0.0003, 0.7501], ["Y", 0.2142, 0.5046, 0.7664], ["Al", 0.1556, 0.9078, 0.7079], ["O", 0.2026, 0.3518, 0.8162], ["Al", 0.8627, 0.4362, 0.9071], ["Al", 0.5409, 0.1404, 0.9055], ["N", 0.514, 0.2607, 0.9456], ["Y", 0.0987, 0.8011, 0.6072], ["Al", 0.2278, 0.3211, 0.5262], ["N", 0.4491, 0.7057, 0.546], ["O", 0.1612, 0.6609, 0.5473], ["N", 0.4942, 0.7575, 0.661], ["O", 0.9105, 0.2126, 0.5464], ["O", 0.6026, 0.3038, 0.8067], ["Y", 0.5306, 0.861, 0.723], ["N", 0.7564, 0.5543, 0.6189], ["O", 0.7588, 0.521, 0.8762], ["Y", 0.6222, 0.4805, 0.7748], ["Y", 0.7796, 0.9982, 0.535], ["Al", 0.9003, 0.7736, 0.6954], ["O", 0.2908, 0.2665, 0.6561], ["O", 0.9516, 0.8037, 0.824], ["N", 0.9891, 0.7506, 0.9358], ["Al", 0.0931, 0.6182, 0.9212], ["N", 0.612, 0.1402, 0.4503], ["Y", 0.8278, 0.6476, 0.8284], ["Y", 0.8476, 0.121, 0.9318], ["N", 0.0248, 0.6182, 0.6141], ["Y", 0.832, 0.7176, 0.5805], ["Y", 0.78, 0.2104, 0.8291], ["N", 0.1078, 0.6248, 0.4548], ["O", 0.9232, 0.9773, 0.8931], ["O", 0.0287, 0.2151, 0.951], ["O", 0.279, 0.893, 0.5641], ["Al", 0.2995, 0.1016, 0.8601], ["O", 0.6411, 0.6646, 0.804], ["Y", 0.3878, 0.2153, 0.5975], ["N", 0.3903, 0.5616, 0.8124], ["O", 0.5427, 0.0565, 0.7171], ["N", 0.0083, 0.8532, 0.7318], ["N", 0.3866, 0.358, 0.4456], ["Al", 0.335, 0.6795, 0.6678], ["Al", 0.8564, 0.8486, 0.9211], ["O", 0.7386, 0.7826, 0.8862], ["O", 0.1013, 0.4272, 0.5223], ["Y", 0.4868, 0.8652, 0.597], ["O", 0.3105, 0.9181, 0.7299], ["Al", 0.3161, 0.9177, 0.7867], ["O", 0.1285, 0.1116, 0.8527], ["Y", 0.6119, 0.6243, 0.9089], ["O", 0.2102, 0.6597, 0.8863], ["Al", 0.2893, 0.7501, 0.5354], ["O", 0.2956, 0.9464, 0.881], ["O", 0.9306, 0.9143, 0.5653], ["Y", 0.3961, 0.3556, 0.8364], ["O", 0.444, 0.7729, 0.9547], ["O", 0.8196, 0.1255, 0.6976], ["O", 0.4844, 0.942, 0.4724], ["O", 0.3169, 0.5846, 0.7144], ["O", 0.7045, 0.712, 0.4715], ["Y", 0.4809, 0.5254, 0.5784], ["O", 0.0427, 0.6138, 0.774], ["O", 0.139, 0.0793, 0.7121], ["O", 0.2105, 0.806, 0.6654], ["O", 0.7969, 0.4466, 0.9576], ["Al", 0.3528, 0.6114, 0.8693], ["O", 0.2735, 0.9766, 0.962], ["N", 0.475, 0.8666, 0.7945], ["O", 0.4749, 0.7267, 0.8698], ["Al", 0.3841, 0.3546, 0.9292], ["O", 0.7718, 0.3009, 0.473], ["Y", 0.4995, 0.7344, 0.4806], ["O", 0.5497, 0.5252, 0.4677], ["Y", 0.1642, 0.481, 0.5988], ["O", 0.4413, 0.1269, 0.5351], ["Al", 0.3805, 0.9071, 0.9285], ["O", 0.3059, 0.0795, 0.7988], ["Y", 0.6684, 0.639, 0.6745], ["Y", 0.122, 0.1948, 0.7812], ["Al", 0.0503, 0.7762, 0.781], ["Al", 0.8928, 0.9871, 0.6178], ["O", 0.017, 0.4863, 0.9013], ["Al", 0.9174, 0.5222, 0.6417], ["Y", 0.7446, 0.3561, 0.596], ["O", 0.6495, 0.4211, 0.5396], ["O", 0.9017, 0.61, 0.5246], ["Y", 0.6094, 0.9269, 0.8556], ["N", 0.2036, 0.209, 0.4813], ["O", 0.6735, 0.8547, 0.5637], ["O", 0.1837, 0.8411, 0.8034], ["O", 0.9292, 0.1422, 0.7874], ["N", 0.8026, 0.937, 0.9651], ["N", 0.3714, 0.3814, 0.5471], ["N", 0.1315, 0.6096, 0.9791], ["Al", 0.4856, 0.7068, 0.8127], ["O", 0.456, 0.0481, 0.6339], ["O", 0.6932, 0.0396, 0.7998], ["Y", 0.4135, 0.4135, 0.6816], ["O", 0.2889, 0.4211, 0.9658], ["Y", 0.7569, 0.5133, 0.4882], ["O", 0.8949, 0.5944, 0.697], ["O", 0.8832, 0.2877, 0.884], ["N", 0.0543, 0.3702, 0.7362], ["O", 0.4707, 0.131, 0.8529], ["Y", 0.1053, 0.2912, 0.8876], ["Y", 0.5109, 0.1334, 0.7812], ["N", 0.3364, 0.549, 0.6292], ["N", 0.6235, 0.6196, 0.9798], ["Y", 0.3404, 0.1171, 0.6959], ["Y", 0.9966, 0.2257, 0.6852], ["O", 0.0105, 0.0974, 0.6253], ["N", 0.8545, 0.9089, 0.4582], ["O", 0.8211, 0.4926, 0.7789], ["O", 0.4334, 0.4859, 0.896], ["N", 0.9559, 0.3546, 0.6276], ["N", 0.2857, 0.8006, 0.4798], ["O", 0.3973, 0.2709, 0.7408], ["O", 0.6577, 0.1207, 0.99], ["O", 0.5849, 0.4986, 0.7106], ["Y", 0.0943, 0.9036, 0.8679], ["Al", 0.0128, 0.2261, 0.5908], ["Y", 0.5139, 0.2979, 0.5036], ["Y", 0.984, 0.2709, 0.4871], ["N", 0.5641, 0.3058, 0.6296], ["Y", 0.3081, 0.0123, 0.5044], ["O", 0.9374, 0.452, 0.4586], ["O", 0.6932, 0.1195, 0.8853], ["Al", 0.059, 0.5845, 0.5115], ["N", 0.3044, 0.2582, 0.8906], ["N", 0.9025, 0.837, 0.6426], ["O", 0.7419, 0.8072, 0.7166]]}, "definitions": "The barrier for holes is the channel's valence edge less the insulator's, and that for electrons is the insulator's conduction edge less the channel's. By our own rule, the glass's valence edge passes over one filled level for every 20 anions, which in oxides usually puts it 0.2 to 0.7 eV under the highest, and with nitrogen can put it further. Its conduction edge passes over up to as many empty levels that are spread over fewer than ten atoms.", "run_times": ["r²SCAN and HSE06 on the channel's crystal in our DFT code (8 atoms): 26 s on 16 vCPUs (Intel Xeon).", "melt, quench and vibrations of the glass with PET-MAD, 6 runs (115 atoms): 888 to 2,512 s each on 4 vCPUs (AMD EPYC, Intel Xeon).", "r²SCAN relaxation of the glass in our DFT code, 6 runs (115 atoms): 103 to 400 s each on 16 vCPUs (AMD EPYC, Intel Xeon).", "levels of the glass in our DFT code, once with HSE06 and twice with dielectric-dependent PBE0, 6 runs (115 atoms): 204 to 385 s each on 16 vCPUs (AMD EPYC, Intel Xeon).", "melt and quench of the insulator on the channel with PET-MAD, 10 runs (224 atoms): 1,008 to 1,258 s each on 16 vCPUs (AMD EPYC).", "r²SCAN relaxation of the stack in our DFT code, 10 runs (224 atoms): 82 to 234 s each on 16 vCPUs (AMD EPYC, Intel Xeon)."]}